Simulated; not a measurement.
{"material": "amorphous Al₆₇La₂₆Si₇ oxide", "family": "silicate glasses and oxynitrides", "design": {"base": "Al", "second": "Si", "second_percent": 7, "third": "La", "third_percent": 26, "fourth": null, "fourth_percent": 0, "nitrogen": 0}, "nominal_atomic_percent": {"Al": 26.43, "La": 10.26, "O": 60.55, "Si": 2.76}, "method": "The learned potential PET-MAD-S 1.6 cooled 6 melts of about 99 atoms (starting temperature 3300 to 3600 K) at 72 to 79 K/ps, with its pressure corrected to DFT's, to 45% of their starting temperature, and then to 300 K in a few ps. r²SCAN+rVV10 then relaxed each glass's atoms and volume at 0 K. Springs kept the hot anions from pairing. So fast a quench leaves more disorder than a real glass has, and the composition may really crystallise or unmix. VASP then calculated the cells in r²SCAN+rVV10 at one k-point, without spin. A cell counts as relaxed if no force is over 0.15 eV/Å. A learned potential proposes how the ions follow a strain or a field, and directions in which it slides are pinned. That can leave one cell's modulus a fifth too high. The moduli are Voigt's averages, an upper bound. Neighbours are counted within 1.32 times the cation's usual distance to its three nearest anions, and their means are over the cations. The mean bond length averages each kind of bond's median. The formation energy is from the elements' crystals and molecules, whose runs had their own cutoff and k-meshes, with no correction. ε∞ and the Born charges are plain r²SCAN's. The spectrum is VASP's r²SCAN+U, with a U of 3 eV on La's 4f shell, in Dudarev's form. It is of independent electrons on a 2×2×2 mesh, with the empty bands raised by HSE06's shift from r²SCAN+U's levels. Tauc's line is fitted where α is 30,000 to 200,000 per cm, and no gap is given where it ends well below the cells' lowest transitions. The index is at 633 nm, from ε∞ in a finite field, with that spectrum's dispersion.", "check_against_measurements": {"summary": "Against measurements on dense films and bulk glasses of oxides and oxynitrides, this method's mean error, and its root-mean-square error in a change, were: density 1% low and 5% (45 cases); Young's modulus 18% low and 21% (29 cases); index 1% high and 3% (34 cases); dielectric constant κ 3% low and 37% (76 cases); Tauc gap 13% low and 23% (31 cases, and 1 with no value). Over amorphous materials of all sorts, they were 1% high and 2% for 50 bond lengths, and 1% high and 13% for 53 coordination numbers. No formation energy or thermal conductivity was compared. Those cases had no U on La, so the Tauc gap and the index with it haven't been compared with measurements.", "properties": {"density": {"bar": "met", "least_change_taken_as_resolved": "12%"}, "Young's modulus": {"bar": "missed, with an error in a change of 21% (23% among films), against a bar of 11% and 64% for predicting no change", "least_change_taken_as_resolved": "26%"}, "refractive index": {"bar": "missed, with an error in a change of 4.1% among films, against a bar of 3.5% and 19% for predicting no change", "least_change_taken_as_resolved": "7%"}, "dielectric constant κ": {"bar": "missed, with an error in a change of 37% (45% among films), against a bar of 15% and 90% for predicting no change", "least_change_taken_as_resolved": "45%"}, "Tauc gap": {"bar": "missed, with an error in a change of 23%, against a bar of 9% and 39% for predicting no change", "least_change_taken_as_resolved": "26%"}, "mean bond length": {"bar": "missed, with an error in a change of 2.7% among films, against a bar of 2% and 22% for predicting no change", "least_change_taken_as_resolved": "4%"}, "mean coordination number": {"bar": "missed, with an error in a change of 13% (15% among films), against a bar of 10% and 69% for predicting no change", "least_change_taken_as_resolved": "17%"}}}, "density_g_per_cm3": {"mean": 4.099, "standard_error": 0.04, "cells": 6}, "youngs_modulus_gpa": {"mean": 101.624, "standard_error": 4.086, "cells": 6}, "refractive_index": {"mean": 1.763, "standard_error": 0.006, "cells": 4}, "static_dielectric_constant": {"mean": 11.425, "standard_error": 0.428, "cells": 4}, "tauc_gap_ev": {"mean": 5.964, "standard_error": 0.047, "cells": 4}, "mean_coordination": {"mean": 4.97, "standard_error": 0.043, "cells": 6}, "mean_bond_length_angstrom": {"mean": 2.043, "standard_error": 0.006, "cells": 6}, "formation_energy_ev_per_atom": {"mean": -3.366, "standard_error": 0.004, "cells": 6}, "reuss_lower_bound_on_youngs_modulus_gpa": 90.819, "neighbours": {"Al": {"O": {"number": 4.255, "median_distance_angstrom": 1.777}}, "La": {"O": {"number": 7.082, "median_distance_angstrom": 2.521}}, "O": {"Al": {"number": 1.85, "median_distance_angstrom": 1.777}, "La": {"number": 1.197, "median_distance_angstrom": 2.521}, "Si": {"number": 0.188, "median_distance_angstrom": 1.628}}, "Si": {"O": {"number": 4.0, "median_distance_angstrom": 1.628}}}, "spectrum": {"note": "Near and below the gap it includes the defect states that so fast a quench leaves.", "photon_energy_ev": [5.0, 5.5, 6.0, 6.5, 7.0, 7.5, 8.0, 8.5, 9.0], "epsilon_2": [0.0, 0.012, 0.051, 0.187, 0.534, 1.129, 1.958, 2.798, 3.119]}, "notes_on_the_results": {"remarks": ["HSE06's highest filled and lowest empty levels at Γ, which may be a defect's, lie 5.46, 5.42, 5.38, 5.41 eV apart in the cells. It puts the six levels on each side of the gap 1.15 eV further apart, on average, than r²SCAN+U does.", "Tauc's line is fitted to the cells' mean r²SCAN+U spectrum of independent electrons, raised by that much, where α is 30,000 to 200,000 cm⁻¹. α first reaches 10,000 cm⁻¹ at 6.10 eV and 100,000 cm⁻¹ at 7.10 eV.", "The cells' own indices are 1.774, 1.765, 1.747, 1.768, and those cells' mean density is 4.046 g/cm³."]}, "run_times": ["melt and quench on the learned potential PET-MAD-S 1.6 (with VASP's single points, to correct its pressure), 6 runs (99 to 101 atoms): 3,152 to 4,025 s each on 4 vCPUs (Intel Xeon).", "r²SCAN+rVV10 relaxation in VASP, 6 runs (99 to 101 atoms): 250 to 1,156 s each on 16 vCPUs (AMD EPYC, Intel Xeon).", "r²SCAN response to a field in VASP, 4 runs (99 to 101 atoms): 849 to 3,050 s each on 16 vCPUs (AMD EPYC, Intel Xeon).", "r²SCAN+rVV10 force constants in VASP, 4 runs (99 to 101 atoms): 585 to 1,268 s each on 16 vCPUs (AMD EPYC, Intel Xeon).", "r²SCAN+rVV10 elastic constants in VASP, 6 runs (99 to 101 atoms): 713 to 2,138 s each on 16 vCPUs (AMD EPYC, Intel Xeon).", "HSE06 levels in VASP, 4 runs (99 to 101 atoms): 231 to 324 s each on 16 vCPUs (AMD EPYC).", "r²SCAN+U levels in VASP, 4 runs (99 to 101 atoms): 129 to 252 s each on 4 vCPUs (AMD EPYC).", "r²SCAN+U optical spectrum in VASP, 4 runs (99 to 101 atoms): 581 to 851 s each on 16 vCPUs (AMD EPYC)."]}